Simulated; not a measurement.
{"molecule": "ClO3F", "what": "The cross section and rate for the ionisation of fluorotrioxochlorine by electrons, with its polarisability, in the gas", "formula": "ClFO3", "about": "Each species is calculated as one molecule in vacuum, in its lowest form found. Molecules are chosen to fill series, and some have never been made.", "series": ["The ions of MO3F, in the gas", "The ions of ClOₙF, in the gas"], "method": {"structure": "The lowest form found of the neutral, a singlet, from starts that the learned potential OrbMol-v2 proposed. It was relaxed in ωB97X-D3(BJ), in PySCF.", "cross_section": "The binary-encounter-Bethe (BEB) model of Kim and Rudd (Phys. Rev. A 50, 3954), a formula with no fitted constant, on the binding and kinetic energies of Hartree–Fock orbitals from PySCF 2.15.1. Those are in def2-TZVP. The level with the largest share (100%) of the orbital that ωB97X-D3(BJ)'s ion lacks is moved to ωB97M-V's vertical ionisation energy, as is any that lies above that, and the others keep Hartree–Fock's energies, which are often too deep. The rates depend strongly on those levels, so they're rougher than the peak. It's the total over all the ions that a collision gives, but leaves out excitation followed by autoionisation. Orbitals of like energies are listed together. Atoms beyond Ne have that basis uncontracted, and SBKJC core potentials, after Huo and Kim (Chem. Phys. Lett. 319, 576). Ionisation from those cores is left out.", "on_G₀W₀'s_levels": "The same sum, on ωB97X-D3(BJ)'s orbitals in that basis, with their binding energies from PySCF's G₀W₀ (density-fitted, by analytic continuation), and with no level moved. Each estimates a band of the photoelectron spectrum, without spin–orbit coupling, though beyond about 20 eV a real band often breaks up into satellites. Levels that DFT puts deeper than 40 eV only keep DFT's energies, and are marked so. A level's make-up is Löwdin's, in the free atoms' orbitals.", "dipole_and_polarisability": "ωB97M-V without its VV10 term, in PySCF, with all electrons in x2c-TZVPPall and diffuse functions. The polarisability is the electronic part alone, from the dipole in small static fields."}, "checks_against_measurements": ["On 13 measured peak cross sections of main-group molecules (etchants, CO2 and halides of Si, Ga, Ge and Sn), BEB on Hartree–Fock's levels is off by a mean of 1.54 Å² (20.6%), and it misses the limits that were set beforehand (20% in values, 50% in their differences, and 85% of those with the right sign). Its mean signed error is -9.8%, and its largest is 3.71 Å². Its differences between related molecules are 38% off, and 10 of the 11 that are clearly not zero have the right sign. On those 13, BEB on G₀W₀'s levels is off by 22.7%, and misses the limits too. On 7 more (alcohols, oxides of nitrogen and C2H2), which are too few to judge, the two are off by 12.5% and 20.6%, or 16.1% and 19.5% with a rough value for SiMe4.", "The rates, and the cross sections away from the peak, aren't checked.", "On 240 measured photoelectron bands up to 20 eV, of 50 small closed-shell molecules with no metal (matched in order), G₀W₀ is off by a mean of 0.24 eV (1.6%) and at most 1.0 eV, which passes the limit of 3% that was set beforehand. On 58 measured first bands of closed shells, many with heavy atoms, G₀W₀ is off by a mean of 0.15 eV (1.3%) and at most 0.5 eV, which passes the limit of 3% that was set beforehand. Radicals' aren't checked.", "On 16 measured polarisabilities (of hydrides, halides, three metallocenes and OsO4), ωB97M-V is off by a mean of 0.31 Å³ (3.6%), which passes the limit of 6% that was set beforehand, as do its trends. It had no case like this one, so this counts as unchecked."], "vertical_ionisation_energy_eV": {"ωB97M-V": 13.17, "PBE0-D3(BJ)": 12.99, "r²SCAN-D4": 12.73, "B2GP-PLYP-D3(BJ)": 13.11, "CCSD(T)": 13.14}, "Hartree–Fock_orbitals_[binding_eV,kinetic_eV,electrons]": [[14.9, 70.5, 2, "moved to the ionisation energy"], [16.0, 68.7, 4], [17.6, 70.6, 2], [17.8, 62.7, 4], [20.5, 78.5, 4], [22.8, 63.6, 4], [24.3, 59.0, 2], [27.5, 68.7, 2], [41.0, 70.2, 4], [44.8, 86.7, 2], [48.7, 57.8, 2], [562.5, 794.5, 6], [718.5, 1013.5, 2]], "BEB_cross_section_Å²": {"15 eV": 0.0763, "20 eV": 0.647, "30 eV": 2.5, "50 eV": 4.82, "70 eV": 5.86, "100 eV": 6.37, "200 eV": 5.88, "500 eV": 3.87, "1000 eV": 2.46}, "its_peak": {"eV": 114, "Å²": 6.41}, "BEB_rate_coefficient_for_Maxwellian_electrons_m³_per_s": {"kT = 2 eV": {"value": 1.5e-17, "with_the_methods'_highest_and_lowest_ionisation_energies": [1.5e-17, 1.8e-17]}, "kT = 3 eV": {"value": 2.4e-16, "with_the_methods'_highest_and_lowest_ionisation_energies": [2.4e-16, 2.6e-16]}, "kT = 5 eV": {"value": 2.8e-15, "with_the_methods'_highest_and_lowest_ionisation_energies": [2.8e-15, 2.9e-15]}, "kT = 10 eV": {"value": 2.4e-14, "with_the_methods'_highest_and_lowest_ionisation_energies": [2.4e-14, 2.5e-14]}}, "on_G₀W₀'s_levels": {"G₀W₀_levels_[binding_eV,kinetic_eV,electrons,make-up]": [[13.3, 72.6, 2, "99% O 2p"], [14.3, 74.0, 4, "82% O 2p"], [16.1, 63.7, 4, "92% O 2p"], [16.1, 73.6, 2, "53% O 2p, 38% F 2p"], [17.7, 77.4, 4, "72% F 2p, 24% O 2p"], [20.2, 63.1, 4, "48% O 2p, 26% O 2s"], [21.6, 61.9, 2, "36% O 2p, 27% O 2s"], [24.3, 70.7, 2, "27% O 2s, 26% F 2p"], [35.3, 70.4, 4, "61% O 2s, 30% Cl 3p"], [38.4, 93.6, 2, "66% F 2s"], [41.7, 48.1, 2, "41% Cl 3s, 25% O 2s", "DFT's"], [525.6, 793.8, 6, "100% O 1s", "DFT's"], [676.1, 1012.9, 2, "100% F 1s", "DFT's"]], "BEB_cross_section_Å²": {"15 eV": 0.112, "20 eV": 1.06, "30 eV": 3.36, "50 eV": 5.97, "70 eV": 7.07, "100 eV": 7.54, "200 eV": 6.81, "500 eV": 4.43, "1000 eV": 2.8}, "its_peak": {"eV": 108, "Å²": 7.56}, "BEB_rate_coefficient_for_Maxwellian_electrons_m³_per_s": {"kT = 2 eV": 2.4e-17, "kT = 3 eV": 3.7e-16, "kT = 5 eV": 4.1e-15, "kT = 10 eV": 3.2e-14}, "agreement": "Its first level, at 13.26 eV, is 1% above ωB97M-V's vertical ionisation energy. Its peak is 18% above that on Hartree–Fock's levels, and its rate at kT = 3 eV is 57% above theirs."}, "in_ωB97M-V": {"dipole_moment_D": 0.11, "mean_polarisability_Å³": 4.58}, "atoms_in_ωB97X-D3(BJ)_Å": "Cl 0.000 0.000 0.000; O 0.193 -1.385 0.061; O -0.131 0.536 -1.287; O 0.765 0.757 0.895; F -1.485 0.166 0.592", "run_times": ["ωB97X-D3(BJ) relaxations of a neutral species, with its vibrations, and its single points in four functionals and with spin–orbit coupling, and its ions at that structure, its Hartree–Fock orbitals and its dipole in small fields, in PySCF (5 atoms): 170 s on 4 vCPUs (Intel Xeon).", "ωB97X-D3(BJ) single points of a neutral and its cation, with the neutral's Hartree–Fock orbitals and G0W0 levels, in PySCF (5 atoms): 30 s on 4 vCPUs (AMD EPYC)."]}